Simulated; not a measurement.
{"formula": "HgSe", "space_group": "F-43m", "property": "the optical frequencies, with the atoms that move in each", "method": {"name": "lattice dynamics at Γ, starting from the crystal as relaxed in SCAN", "program": "VASP 6.6.1", "run_in": "SCAN", "as_run": ["VASP calculated the vibrations at Γ from displacements in SCAN, for the relaxed crystal."], "in_general": "The harmonic frequencies at the zone centre of the primitive cell are calculated in the ground state's own method and magnetic order, for a metal or an insulator. They leave out the longitudinal shift, anharmonicity and the rest of the zone, so they can't show that a crystal is stable. Against 15 or more crystals' measurements, r²SCAN's and HSE06's highest frequency was typically 2 or 3% off, more if soft. Our DFT code gives the force constants, or VASP the forces on displaced atoms, from which our own scripts take them. The scripts impose the crystal's symmetry and the acoustic sum rule, and find the modes."}, "notes": ["VASP calculated the vibrations at Γ from displacements in SCAN, for the relaxed crystal."], "structure": {"cell": {"a": 6.147}, "sites": [["Hg", "4a", 0, 0, 0], ["Se", "4c", 0.25, 0.25, 0.25]], "relaxed_in": "SCAN", "starting_structure": "a measured one from the Crystallography Open Database"}, "values": {"lowest_optical_vibration_at_Γ_in_cm⁻¹": 109, "highest_vibration_at_Γ_without_the_longitudinal_shift_in_cm⁻¹": 109}, "notes_on_the_results": {"notes": ["Optical vibrations at Γ in cm⁻¹: 109 (×3). Its kinetic energy is 72% Se and 28% Hg.", "Each element's frequency in cm⁻¹, if one of its atoms moved in every primitive cell, all in step, with the other atoms held, as a root mean square over sites and directions: Hg 58 and Se 92. The root mean square of all the frequencies at Γ, with the three acoustic ones as zero, is 77 cm⁻¹."]}, "run_times": {"this_calculation": ["VASP, SCAN forces in one displaced cell for Γ phonons, 4 runs (2 atoms, 15×15×15 k-mesh): 56 s to 1.8 min each on 16 vCPUs, summing to 5.5 min."]}}